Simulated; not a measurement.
{"formula": "Li2MgGeO4", "space_group": "Pmn2_1", "property": "electric field gradients and quadrupole couplings", "method": {"name": "r²SCAN", "program": "dft", "known_error": "In our tests on 74 crystals, 83 quadrupole couplings of various elements lay typically 10% from the measured ones, and within 25% four times in five, though small ones can be far off."}, "notes": ["The gradients are for atoms at rest. Vzz is the tensor's principal value of largest size. A coupling is the size of eQVzz/h, for the isotope's tabulated quadrupole moment Q (Stone, IAEA, INDC(NDS)-0833, 2021). A site's number counts its element's sites in the structure's order.", "The remaining notes are on the crystal's structure and ground state.", "The gap in r²SCAN is typically 20 to 30% too narrow, by our tests."], "structure": {"cell": {"a": 6.305, "b": 5.464, "c": 4.982}, "sites": [["Li", "4b", 0.2491, 0.1672, 0], ["Mg", "2a", 0, 0.332, 0.4996], ["Ge", "2a", 0, 0.6736, 0.0073], ["O", "2a", 0, 0.3666, 0.8953], ["O", "2a", 0, 0.6695, 0.3609], ["O", "4b", 0.2307, 0.8238, 0.8951]], "relaxed_in": "r²SCAN", "starting_structure": "a calculated one from the Materials Project"}, "values": {"sites": {"Li": {"Vzz_1e21_V_per_m2": -0.051, "asymmetry": 0.1, "isotope": "7Li", "quadrupole_coupling_size_MHz": 0.049, "highest_NQR_line_MHz": 0.025}, "Mg": {"Vzz_1e21_V_per_m2": -1.01, "asymmetry": 0.44, "Vzz_axis": "along a", "isotope": "25Mg", "quadrupole_coupling_size_MHz": 4.88, "highest_NQR_line_MHz": 1.41}, "Ge": {"Vzz_1e21_V_per_m2": -1.13, "asymmetry": 0.41, "isotope": "73Ge", "quadrupole_coupling_size_MHz": 5.38, "highest_NQR_line_MHz": 0.884}, "O1": {"Vzz_1e21_V_per_m2": 8.58, "asymmetry": 0.26, "isotope": "17O", "quadrupole_coupling_size_MHz": 5.31, "highest_NQR_line_MHz": 1.57}, "O2": {"Vzz_1e21_V_per_m2": 8.64, "asymmetry": 0.2, "isotope": "17O", "quadrupole_coupling_size_MHz": 5.35, "highest_NQR_line_MHz": 1.59}, "O3": {"Vzz_1e21_V_per_m2": 8.98, "asymmetry": 0.14, "isotope": "17O", "quadrupole_coupling_size_MHz": 5.56, "highest_NQR_line_MHz": 1.66}}}, "ground_state": {"method": "r²SCAN", "program": "dft", "energy_above_hull_meV_per_atom": 0, "magnetic_order": "none"}, "run_times": {"this_property": ["r²SCAN single point with electric field gradients (16 atoms, 240 k-points): 34 s on 4 vCPUs (Intel Xeon)."]}}